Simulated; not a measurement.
{"formula": "RbLiMnBr4", "space_group": "P2_1/m", "property": "effective masses", "method": {"name": "r²SCAN+U+rVV10 without spin–orbit coupling or phonons, as the bare bands' conductivity masses, averaged over each edge's carriers at 300 K", "program": "The DFT code and BoltzTraP2 26.3.1", "known_error": "We have no test on magnets, whose masses depend strongly on the functional and the U."}, "notes": ["A carrier's mass is the harmonic mean over directions.", "The distance to the next band is the least at one k-point, among the states within 0.1 eV of the edge.", "The moments are held in their order, which a real crystal may have lost at 300 K. Another order, even of nearly the same energy, can halve or double a heavy mass.", "Values are capped at 50 mₑ. A heavier mass is only rough, and the interpolation's noise can make it far too light.", "These masses can depend strongly on the U, and with the same U two codes differed by a quarter in one of our tests. Real carriers in such a crystal may hop as small polarons, which are left out.", "Coordinates of k are in the reciprocal axes of the conventional cell.", "The remaining notes are on the crystal's structure and ground state.", "In our tests on five chlorides and bromides, the gap in r²SCAN with a U was up to 1.5 eV too narrow.", "r²SCAN+U+rVV10 can choose the wrong magnetic order, or give one to a crystal that really has none."], "structure": {"cell": {"a": 6.514, "b": 7.482, "c": 8.977, "beta": 103.58}, "sites": [["Rb", "2e", 0.2222, 0.25, 0.0717], ["Li", "2e", 0.3129, 0.25, 0.6639], ["Mn", "2e", 0.8102, 0.25, 0.6523], ["Br", "2e", 0.4837, 0.25, 0.4423], ["Br", "2e", 0.6433, 0.25, 0.8864], ["Br", "4f", 0.0763, 0.0004, 0.7199]], "relaxed_in": "r²SCAN+U+rVV10 (U = 1.7 eV on Mn)", "starting_structure": "a calculated one from the Alexandria database"}, "values": {"electron_mass_mₑ": 0.56, "electron_masses_by_direction_mₑ": {"along b": 0.51, "at 7° from [10−1]": 0.53, "at 12° from [101]": 0.63}, "electron_density_of_states_mass_mₑ": 0.51, "effective_density_of_conduction_states_at_300_K_per_cm3": 9e+18, "conduction_bottom_at": "Γ", "distance_to_the_next_conduction_band_of_its_spin_eV": 0.16, "hole_mass_mₑ": 1.6, "hole_masses_by_direction_mₑ": {"along b": 0.59, "along a": 6.8, "normal to the ab plane": "over 50"}, "hole_density_of_states_mass_mₑ": 3.8, "effective_density_of_valence_states_at_300_K_per_cm3": 1.9e+20, "valence_top_at": "zone-boundary point k = (0, 0, 0.5)", "distance_to_the_next_valence_band_of_its_spin_eV": 0.32}, "ground_state": {"method": "r²SCAN+U+rVV10", "program": "dft", "energy_above_hull_meV_per_atom": 65, "magnetic_order": "antiferromagnetic"}, "notes_on_the_results": {"notes": ["The valence band comes within 0.02 eV of its top at Γ too.", "Holes, whose edge lies at the zone-boundary point k = (0, 0, 0.5): 0.59 mₑ along b, 6.75 along a and 360 normal to the ab plane, with a harmonic mean of 1.62. Their band comes within 0.02 eV of that edge at Γ, where the gap counts as direct. Their density-of-states mass, with all bands and valleys, is 3.84 mₑ. At the edge's own wavevector, the next band of its spin lies 0.51 eV lower. Among the states within 0.1 eV of the edge, that vertical distance falls to about 0.32 eV."]}, "run_times": {"this_property": ["r²SCAN+U+rVV10 single point with band energies, 5 runs (14 atoms, 90 k-points, spin-polarised): from 48 s (bands at 48 k-points) to 1.9 min (bands at 320 k-points) on 16 vCPUs (Intel Xeon), summing to 8.3 min.", "BoltzTraP2, band interpolation and Boltzmann transport (14 atoms, 14 bands, 483 irreducible k-points): 8 s on 4 vCPUs (AMD EPYC).", "Together these used 2.2 vCPU-hours."]}}